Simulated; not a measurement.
{"formula": "Cs3NaRe6(CN)6S8", "space_group": "Pmna", "property": "orbital make-up of the electronic states", "method": {"name": "r²SCAN, with Löwdin's projections of the states", "program": "our DFT code", "known_error": "In our tests on 61 crystals, our DFT code and VASP agreed within 0.05 eV on a centre and 1 point on a share nine times in ten, but another choice of orbitals often changes a share by 10 to 60% of itself, and typically moves a centre by 0.1 eV, or by 0.3 for an early metal's d and 0.7 for a metal's p."}, "notes": ["Our DFT code projects the states on free atoms' orbitals, made orthogonal by Löwdin's method, and our own script averages over energy, so counts and shares are approximate.", "A shell's centre is the mean energy of the middle 80% of its filled states, over all its element's atoms, and its marks are the means around their 10% and 90% points. Its count includes its share of the bonds, so a formally empty shell has one too.", "What a shell has below the lowest energy that is counted, as in the 2s bands of N, O and F, is left out, so its count can be short.", "Energies are from the valence-band top, and states are counted down to −12 eV, or −17 for Cs 5p. A shell may have gaps between its marks, so its centre is a mean and needn't be a level. Weight in a distant band can pull a mark far out, and the centre too.", "The shares of the highest filled and the lowest empty state are means over any states that are degenerate with them. Those within 0.3 eV can differ, since a flatter band nearby can outweigh that state.", "The rest of the states lies in shells that aren't named, such as most elements' outer s, or in no orbital, as between the atoms. Most metals' empty p shells aren't projected on, so their neighbours' counts and shares take in part of that weight.", "The empty d shell of Cs isn't projected on, so the other atoms' shares take in part of that weight.", "These states are calculated without spin–orbit coupling, which would split Cs 5p and Re 5d.", "The remaining notes are on the crystal's structure and ground state.", "The gap in r²SCAN is typically 20 to 30% too narrow, by our tests.", "With spin–orbit coupling a gap in r²SCAN is usually too narrow, so it needn't be nearer the real one than the gap without."], "caution": "The crystal's structure or ground state is in some doubt; see the notes after the results.", "structure": {"cell": {"a": 11.295, "b": 8.891, "c": 13.512}, "sites": [["Cs", "2a", 0, 0, 0], ["Cs", "4g", 0.25, 0.4286, 0.25], ["Na", "2d", 0, 0.5, 0], ["Re", "4h", 0, 0.0759, 0.373], ["Re", "8i", 0.1153, 0.1362, 0.5348], ["C", "4h", 0, 0.1851, 0.2348], ["C", "8i", 0.2444, 0.2823, 0.9336], ["N", "4h", 0, 0.2611, 0.1643], ["N", "8i", 0.1607, 0.3569, 0.9228], ["S", "4h", 0, 0.1837, 0.6827], ["S", "4h", 0, 0.3224, 0.4478], ["S", "8i", 0.2127, 0.0686, 0.3818]], "relaxed_in": "r²SCAN", "starting_structure": "a calculated one from the Open Quantum Materials Database"}, "values": {"filled_shells": {"Cs 5p": {"electrons_per_atom": 6.0, "centre_eV": -7.66, "lower_mark_eV": -7.7, "upper_mark_eV": -7.1}, "Re 5d": {"electrons_per_atom": 5.5, "centre_eV": -3.0, "lower_mark_eV": -5.9, "upper_mark_eV": -0.6}, "C 2p": {"electrons_per_atom": 2.5, "centre_eV": -4.02, "lower_mark_eV": -7.0, "upper_mark_eV": -2.9}, "N 2p": {"electrons_per_atom": 3.6, "centre_eV": -3.5, "lower_mark_eV": -5.2, "upper_mark_eV": -1.9}, "S 3p": {"electrons_per_atom": 4.4, "centre_eV": -2.88, "lower_mark_eV": -5.3, "upper_mark_eV": -0.8}}, "shares_within_0.3_eV_of_the_valence_band_top_percent": {"Re 5d": 67, "S 3p": 28, "the rest": 5}, "shares_within_0.3_eV_of_the_conduction_band_bottom_percent": {"Re 5d": 63, "S 3p": 18, "N 2p": 11, "C 2p": 5, "the rest": 3}, "shares_of_the_highest_filled_state_percent": {"Re 5d": 68, "S 3p": 27, "the rest": 5}, "shares_of_the_lowest_empty_state_percent": {"Re 5d": 61, "S 3p": 17, "N 2p": 12, "C 2p": 6, "the rest": 4}}, "ground_state": {"method": "r²SCAN", "program": "our DFT code", "energy_above_hull_meV_per_atom": 22, "magnetic_order": "none"}, "notes_on_the_results": {"notes": ["The highest energy at which Cs 5p holds most of the states is −7.55 eV, and the next band begins 0.40 eV above that.", "The remaining notes are on the crystal's structure and ground state.", "The ground state's band edges weren't searched for again with spin–orbit coupling, so its gap with that may be too wide."]}, "run_times": {"this_property": ["Our DFT code, r²SCAN single point with density of states (60 atoms, 3×3×3 k-mesh, 140-point k-mesh for the density of states): 4.1 min on 16 vCPUs (AMD EPYC)."]}}